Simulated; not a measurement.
{"formula": "Sc3AlN2", "space_group": "P6_3/mmc", "property": "electric field gradients and quadrupole couplings", "method": {"name": "r²SCAN", "program": "dft", "known_error": "In our tests on 74 crystals, 83 quadrupole couplings of various elements lay typically 10% from the measured ones, and within 25% four times in five, though small ones can be far off."}, "notes": ["The gradients are for atoms at rest. Vzz is the tensor's principal value of largest size. A coupling is the size of eQVzz/h, for the isotope's tabulated quadrupole moment Q (Stone, IAEA, INDC(NDS)-0833, 2021). A site's number counts its element's sites in the structure's order."], "caution": "Some of these results are doubtful; see the notes after them.", "structure": {"cell": {"a": 3.196, "c": 19.712}, "sites": [["Sc", "2a", 0, 0, 0], ["Sc", "4f", "1/3", "2/3", 0.1271], ["Al", "2b", 0, 0, 0.25], ["N", "4f", "1/3", "2/3", 0.5678]], "relaxed_in": "r²SCAN", "starting_structure": "a calculated one from the Open Quantum Materials Database"}, "values": {"sites": {"Sc1": {"Vzz_1e21_V_per_m2": -0.28, "asymmetry": 0.0, "isotope": "45Sc", "quadrupole_coupling_size_MHz": 1.49, "highest_NQR_line_MHz": 0.32}, "Sc2": {"Vzz_1e21_V_per_m2": 0.91, "asymmetry": 0.0, "isotope": "45Sc", "quadrupole_coupling_size_MHz": 4.83, "highest_NQR_line_MHz": 1.04}, "Al": {"Vzz_1e21_V_per_m2": -5.49, "asymmetry": 0.0, "Vzz_axis": "along c", "isotope": "27Al", "quadrupole_coupling_size_MHz": 19.5, "highest_NQR_line_MHz": 5.84}, "N": {"Vzz_1e21_V_per_m2": 0.42, "asymmetry": 0.0, "isotope": "14N", "quadrupole_coupling_size_MHz": 0.209, "highest_NQR_line_MHz": 0.157}}}, "ground_state": {"method": "r²SCAN", "program": "dft", "energy_above_hull_meV_per_atom": 59, "magnetic_order": "none"}, "notes_on_the_results": {"notes": ["By Löwdin's projections, Al's p orbital along the axis of Vzz holds 1.15 electrons, and the two across it 0.66 each on average. These counts move charge from anions to cations, so they compare only between sites with like neighbours, and to about 0.03 electron. In our tests such counts followed large changes of a gradient, but not always those of about 10%.", "At Sc1, Sc2 and N, a coarser mesh of k-points may change the gradient by up to a quarter, or by 0.04 × 10²¹ V/m² where it is small."]}, "run_times": {"this_property": ["r²SCAN single point with electric field gradients (12 atoms, 1,600 k-points): 6 s on 16 vCPUs (AMD EPYC).", "r²SCAN single point with electric field gradients (12 atoms, 768 k-points): 11 s on 4 vCPUs (AMD EPYC).", "r²SCAN single point (12 atoms, 768 k-points): 16 s on 4 vCPUs (AMD EPYC).", "Together these used 3.4 vCPU-minutes."]}}